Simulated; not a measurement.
{"formula": "C3H7FeN2O2S", "space_group": "P-1", "property": "magnetic ground state among collinear orders", "method": {"name": "r²SCAN+rVV10", "program": "dft", "known_error": "On insulators without a U in our tests, it told rightly whether a magnet has a net moment or is an antiferromagnet in 124 of 135, missed measured ordered moments by 0.4 μB on average, and gave an order to 9 of 22 that really have none. Its competing phases and elements may have used any of our builds. Put on one zero, their energies agreed within 0.13 meV per atom in nine of ten, but about one magnetic run in fifty ended in another state."}, "notes": ["The moments are spins alone, and a site's is that within a sphere whose radius is about 0.4 of its atom's shortest bond.", "A label such as O1 counts that element's sites, in the structure's order.", "Without a U, the gap in r²SCAN+rVV10 of a compound with moments on an open d shell can be several times too narrow."], "caution": "Some of these results are doubtful; see the notes after them.", "values": {"magnetic_order": "antiferromagnetic", "kind_of_order_is_decided_in_this_method": true, "net_moment_μB_per_formula_unit": 0.0, "site_moments_μB": {"Fe": [0.87, -0.87], "O1": [0.08, -0.08], "O2": [0.08, -0.08], "N1": [0.07, -0.07], "N2": [0.07, -0.07]}, "list_of_orders": [{"order": "the ground state's order (spins opposed in all of the Fe–Fe pairs at 2.65 Å, none at 4.91 Å, all at 6.63 Å and all at 7.62 Å)", "energy_meV_per_magnetic_atom": -15.9}, {"order": "spins opposed in all of the Fe–Fe pairs at 2.65 Å, none at 4.91 Å, none at 6.63 Å and none at 7.62 Å", "energy_meV_per_magnetic_atom": -15.9}, {"order": "spins opposed in all of the Fe–Fe pairs at 2.65 Å, none at 4.91 Å, all at 6.63 Å and none at 7.62 Å", "energy_meV_per_magnetic_atom": -15.9}, {"order": "spins opposed in all of the Fe–Fe pairs at 2.65 Å, all at 4.91 Å, all at 6.63 Å and none at 7.62 Å", "energy_meV_per_magnetic_atom": -15.3}, {"order": "no moments", "energy_meV_per_magnetic_atom": 0}]}, "structure": {"cell": {"a": 4.909, "b": 7.698, "c": 9.267, "alpha": 78.15, "beta": 81.43, "gamma": 80.96}, "sites": [["Fe", "2i", 0.0017, 0.1241, 0.3775], ["C", "2i", -0.0034, 0.251, 0.8442], ["C", "2i", 0.0589, 0.719, 0.3166], ["C", "2i", 0.2032, 0.6201, 0.0729], ["O", "2i", 0.4057, 0.5782, 0.6664], ["O", "2i", 0.4171, 0.1054, 0.1369], ["N", "2i", 0.2497, 0.708, 0.6387], ["N", "2i", 0.2568, 0.1054, 0.2431], ["H", "2i", 0.0266, 0.8874, 0.1027], ["H", "2i", 0.0263, 0.5834, 0.3738], ["H", "2i", 0.1697, 0.6434, 0.9564], ["H", "2i", 0.1776, 0.4811, 0.122], ["H", "2i", 0.2121, 0.2684, 0.8485], ["H", "2i", 0.271, 0.738, 0.3253], ["H", "2i", 0.4183, 0.6369, 0.0767], ["S", "2i", 0.182, 0.1291, 0.5813]], "relaxed_in": "r²SCAN+rVV10", "starting_structure": "a measured one from the Crystallography Open Database"}, "ground_state": {"method": "r²SCAN+rVV10", "program": "dft", "energy_above_hull_meV_per_atom": 386}, "notes_on_the_results": {"notes": ["By their coarse meshes of k-points, the list's energies can be several meV off.", "Some of its opposed spins lie within one molecule or ion, so they may only be paired there, with no long-range order.", "Its volume ends 6% smaller than in the measured structure from which it began. The calculation leaves out thermal and zero-point expansion.", "Spins are opposed in all of the Fe–Fe pairs at 2.65 Å. The spins form alternating (0 1 −1) layers, 2.7 Å apart.", "This is the lowest state found from 26 collinear starts. The list's distances and energies, per Fe, are from rougher runs with fewer k-points, on one structure close to the final one. With the two compared states relaxed and with the full k-points, this state lies 286 meV per Fe below parallel spins."]}}